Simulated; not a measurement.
{"formula": "LaPI", "space_group": "C2/m", "property": "band gap", "method": {"name": "HSE06, without phonons or spin–orbit coupling, but for the values that name the coupling", "program": "dft", "known_error": "In our tests on 150 semiconductors to which it gave 1 to 4 eV, HSE06 missed the measured gap by 0.3 eV on average, and was up to about 1 eV too narrow in ionic ones."}, "notes": ["The change that spin–orbit coupling makes to the gap is from HSE06 made self-consistent with it.", "Coordinates of k are in the reciprocal axes of the conventional cell."], "values": {"band_gap_eV": 1.6, "gap_type": "direct", "valence_top_at": "zone-boundary point k = (1, 0, −0.5)", "conduction_bottom_at": "zone-boundary point k = (1, 0, −0.5)", "least_direct_gap_eV": 1.6, "band_gap_with_spin_orbit_eV": 1.59, "least_direct_gap_with_spin_orbit_eV": 1.59}, "structure": {"cell": {"a": 7.808, "b": 4.956, "c": 11.431, "beta": 107.02}, "sites": [["La", "4i", 0.1678, 0, 0.3299], ["P", "4i", 0.4409, 0, 0.5761], ["I", "4i", 0.2574, 0, 0.8507]], "relaxed_in": "r²SCAN+rVV10", "starting_structure": "a calculated one from the Alexandria database"}, "ground_state": {"method": "r²SCAN+rVV10", "program": "dft", "energy_above_hull_meV_per_atom": 70, "band_gap_eV": 1.11, "band_gap_with_spin_orbit_eV": 1.1, "magnetic_order": "none"}, "notes_on_the_results": {"notes": ["The valence bands are as high at the zone-boundary point k = (1, 0, 0), to within 0.01 eV."]}, "run_times": {"this_property": ["HSE06 single point with band energies, 2 runs (6 atoms): 13 s (30 k-points, bands at 1 k-point) and 31 s (72 k-points, bands at 4 k-points) on 16 vCPUs (Intel Xeon).", "HSE06+SOC single point with band energies (6 atoms, 30 k-points, bands at 1 k-point): 88 s on 16 vCPUs (Intel Xeon).", "Together these used 35 vCPU-minutes."]}}